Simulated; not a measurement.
{"formula": "NpCl4F", "space_group": "I4/m", "property": "effective masses", "method": {"name": "r²SCAN+rVV10 without spin–orbit coupling or phonons, as the bare bands' conductivity masses, averaged over each edge's carriers at 300 K", "program": "The DFT code and BoltzTraP2 26.3.1"}, "notes": ["A carrier's mass is the harmonic mean over directions.", "The distance to the next band is the least at one k-point, among the states within 0.1 eV of the edge.", "The masses are averaged over magnetic domains.", "The moments are held in their order, which a real crystal may have lost at 300 K. Another order, even of nearly the same energy, can halve or double a heavy mass.", "Values are capped at 50 mₑ. A heavier mass is only rough, and the interpolation's noise can make it far too light.", "In reality an actinide's 5f bands are much changed by spin–orbit coupling and by correlation, which are left out, so the figures for any edge that is made of them are only a rough guide.", "The remaining notes are on the crystal's structure and ground state.", "A partly filled 5f shell has several states in r²SCAN, and a calculation can end in one that is up to 0.1 eV per atom above the lowest, with another gap and another ranking of the magnetic orders.", "The ground state's moments on neptunium are the spins alone, without the orbital moments that spin–orbit coupling brings. The real moments on neptunium, and their order, may be quite different, or they may vanish.", "r²SCAN puts the filled 5f levels of neptunium too high and the empty ones too low, so the real gap may be much wider than r²SCAN's, as it was by 1.5 to 2 eV in our tests of three dioxides.", "r²SCAN+rVV10 can choose the wrong magnetic order, or give one to a crystal that really has none."], "caution": "Some of these results are doubtful; see the notes after them.", "values": {"electron_mass_mₑ": "over 50", "electron_masses_by_direction_mₑ": {"in the ab plane": 38, "along c": "over 50"}, "electron_density_of_states_mass_mₑ": 17, "effective_density_of_conduction_states_at_300_K_per_cm3": 1.8e+21, "distance_to_the_next_conduction_band_of_its_spin_eV": 0.12, "hole_mass_mₑ": 31, "hole_masses_by_direction_mₑ": {"in the ab plane": 24, "along c": "over 50"}, "hole_density_of_states_mass_mₑ": 17, "effective_density_of_valence_states_at_300_K_per_cm3": 1.7e+21, "distance_to_the_next_valence_band_of_its_spin_eV": 0.3}, "structure": {"cell": {"a": 8.526, "c": 4.471}, "sites": [["Np", "2a", 0, 0, 0], ["Cl", "8h", 0.077, 0.2784, 0], ["F", "2b", 0, 0, 0.5]], "relaxed_in": "r²SCAN+rVV10", "starting_structure": "a calculated one from the Alexandria database"}, "ground_state": {"method": "r²SCAN+rVV10", "program": "dft", "energy_above_hull_meV_per_atom": 45, "magnetic_order": "antiferromagnetic", "kind_of_order_is_decided_in_this_method": false}, "notes_on_the_results": {"notes": ["Electrons: 38.4 mₑ in the ab plane and 130 along c, with a harmonic mean of 50. Their density-of-states mass, with all bands and valleys, is 17.3 mₑ. At the edge's own wavevector, the next band of its spin lies 0.26 eV higher. Among the states within 0.1 eV of the edge, that vertical distance falls to about 0.12 eV.", "Holes: 24.3 mₑ in the ab plane and 71 along c, with a harmonic mean of 31.1. Their density-of-states mass, with all bands and valleys, is 16.9 mₑ. At the edge's own wavevector, the next band of its spin lies 0.39 eV lower. Among the states within 0.1 eV of the edge, that vertical distance falls to about 0.30 eV.", "The gap of these bands, 1.23 eV, is well under HSE06's, 2.75, so their edges may be other states than the real ones, or have other shapes.", "The magnetic cell is twice as large as the crystal's primitive cell. That folds the bands, so the next band can be the same one, brought from another wavevector.", "The remaining notes are on the crystal's structure and ground state.", "The magnetic order is undecided, since the lowest states are too close to rank with confidence.", "The gap depends on the order: in r²SCAN+rVV10 and on the same k-points, another state, with a net moment of 2.0 μB per formula unit, has a gap that is 0.17 eV narrower.", "In its magnetic order, a distortion shifts atoms by up to 0.01 Å, which is averaged out in the structure that is given."], "on_the_method": {"known_error": "We have no test on magnets or on bands as narrow as its electrons' and holes', whose masses depend strongly on the functional, and whose real carriers often hop as small polarons."}}, "run_times": {"this_property": ["r²SCAN+rVV10 single point with band energies, 5 runs (12 atoms, 140 k-points, spin-polarised): from 79 s (bands at 54 k-points) to 2.8 min (bands at 320 k-points) on 16 vCPUs (Intel Xeon), summing to 10 min.", "BoltzTraP2, band interpolation and Boltzmann transport (12 atoms, 12 bands, 123 irreducible k-points): 5 s on 4 vCPUs (AMD EPYC).", "Together these used 2.7 vCPU-hours."]}}